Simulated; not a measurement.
{"formula": "Ag3ReCl2F6", "space_group": "C2/m", "property": "Bader charges", "method": {"name": "r²SCAN, with Bader's analysis of the density", "program": "our DFT code", "known_error": "In our tests on over 100 crystals, our DFT code's and VASP's mean charges of an element differed by 0.01 e in the median, and by about 0.3 e at most, in perchlorates, where our DFT code's match a calculation with all the electrons."}, "notes": ["Sites are numbered by element in the order of the structure's list, and are given only where an element's atoms differ by 0.05 e or more.", "A Bader charge is not an oxidation state: in a salt it's usually smaller, and in an alloy it also counts how the atoms share the space.", "Our own script averages the atoms' charges, and gives any maximum of the density on a bond between two like atoms of a non-metal or metalloid to those atoms.", "The values leave out spin–orbit coupling.", "The remaining notes are on the crystal's structure and ground state.", "The magnetic orders were compared without spin–orbit coupling, which is strong on Re, and can change which is lowest.", "r²SCAN can choose the wrong magnetic order, or give one to a crystal that really has none."], "caution": "The crystal's structure or ground state is in some doubt; see the notes after the results.", "values": {"mean_charges_e": {"Ag": 0.71, "Re": 2.87, "Cl": -0.54, "F": -0.65}, "charges_of_unlike_sites_e": {"Ag1": 0.74, "Ag2": 0.69}, "mean_basin_volumes_Å3": {"Ag": 21.2, "Re": 10.3, "Cl": 27.6, "F": 13.9}}, "structure": {"cell": {"a": 13.47, "b": 7, "c": 4.514, "beta": 91.01}, "sites": [["Ag", "2a", 0, 0, 0], ["Ag", "4f", 0.25, 0.25, 0.5], ["Re", "2d", 0, 0.5, 0.5], ["Cl", "4i", 0.1789, 0, 0.1715], ["F", "4i", 0.3821, 0, 0.726], ["F", "8j", 0.0626, 0.3069, 0.7313]], "relaxed_in": "r²SCAN", "starting_structure": "a calculated one from the Alexandria database"}, "ground_state": {"method": "r²SCAN", "program": "our DFT code", "energy_above_hull_meV_per_atom": 5, "magnetic_order": "antiferromagnetic"}, "notes_on_the_results": {"notes": ["The remaining notes are on the crystal's structure and ground state.", "Without a U, the gap in r²SCAN of a compound with moments on an open d shell can be several times too narrow."]}, "run_times": {"this_property": ["Our DFT code, r²SCAN single point with Bader charges (24 atoms, 96 k-points, spin-polarised): 54 s on 16 vCPUs (Intel Xeon)."]}}